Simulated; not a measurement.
{"formula": "Co3AsO8", "space_group": "C2/m", "property": "band gap", "method": {"name": "HSE06, without phonons or spin–orbit coupling", "program": "dft", "known_error": "In our tests on 44 magnetic insulators of 3d metals, HSE06 missed the measured gap, mostly an edge of absorption, by 0.7 eV on average, and was usually too wide."}, "notes": ["Whether the gap is direct is judged in the zone of the magnetic cell, which is twice as large as the crystal's primitive cell and folds its bands.", "Excitations within a partly filled d shell can absorb light far below this gap.", "The remaining notes are on the crystal's structure and ground state.", "r²SCAN+U can choose the wrong magnetic order, or give one to a crystal that really has none.", "With a U, an order of the d orbitals can distort a crystal far more than it really does."], "structure": {"cell": {"a": 9.64, "b": 5.616, "c": 5.621, "beta": 125.65}, "sites": [["Co", "2a", 0, 0, 0], ["Co", "4e", 0.25, 0.25, 0], ["As", "2c", 0, 0, 0.5], ["O", "4i", 0.2351, 0, 0.7544], ["O", "4i", 0.2412, 0, 0.2043], ["O", "8j", 0.012, 0.2224, 0.7547]], "relaxed_in": "r²SCAN+U (U = 2.3 eV on Co)", "starting_structure": "a calculated one, made by putting other elements into a structure from the Materials Project or the Crystallography Open Database and relaxing it with the learned potential PET-OMat"}, "values": {"band_gap_eV": 2.6, "gap_type": "indirect, but nearly direct", "least_direct_gap_eV": 2.62, "sizes_of_the_largest_moments_within_atomic_spheres_μB": {"Co": 1.02}}, "ground_state": {"method": "r²SCAN+U", "program": "dft", "energy_above_hull_meV_per_atom": 139, "band_gap_eV": 1.53, "magnetic_order": "antiferromagnetic"}, "notes_on_the_results": {"notes": ["The remaining notes are on the crystal's structure and ground state.", "The crystal's relaxation began in space group R-3m with 12 atoms in the primitive cell, and didn't keep that symmetry."]}, "run_times": {"this_property": ["HSE06 single point with band energies (24 atoms, 36 k-points, bands at 7 k-points, spin-polarised): 2.1 min on 16 vCPUs (AMD EPYC)."]}}